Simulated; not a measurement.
{"material": "amorphous SiO₂/largely crystalline HfO₂ with an oxide layer of 50% Gd and 50% La, at 10.9×10¹⁴ cations/cm²", "family": "thinner and thicker dipole layers between amorphous silica and largely crystalline hafnia", "design": {"dopant": "Gd", "codopant": "La", "share": 50, "cations": 12}, "added_cations_1e14_per_cm2": {"Gd": 5.44, "La": 5.44}, "method": "Learned potentials made this structure. NEP89 quenched the two films, and PET-MAD relaxed them, and then, with every mass set to 25 u, melted the middle of the stack at 5000 K, held it at 3200 K for 4.5 ps, cooled it to 1400 K in 9 ps and then to 100 K, and relaxed it. r²SCAN in VASP at 420 eV (PAW, Γ point, dipole correction) then relaxed it for up to 12 steps, towards 0.12 eV/Å. Atoms tagged 0 stayed where the potentials put them, and those tagged 2 moved as one body. A threshold shift is the vacuum step of a blank, which is the same stack with a layer of HfO₂, less this stack's. The learned potential is poor for open 4f shells, so it melted Y in place of Gd, and only the DFT relaxation tells the two apart. There Gd is trivalent, with its 4f electrons held in the core, so their levels are left out of the gap. Our DFT code has no PAW file of Eu, Gd or Yb with 4f in the core, so VASP calculated these cells. The undoped ones are our DFT code's. The blank's layer has as many cations as this one. What HSE06 adds to the blank is taken from a blank with eight. No cell was tested for whether bonds still join the silica to the hafnia.", "check_against_measurements": "At this dose the method failed its check. With La, Al and Y, mean shifts from the blank were 0.37 V off, where predicting no shift gives 0.29, though the three came out in the measured order. From the stack with no layer, which wasn't the check's zero, they were 0.20 V off. The measured values were interpolated or scaled from other doses, and the other elements and quantities are unchecked at this one. Measured with Gd alone, in other stacks: about −0.35 V from a cap of unknown dose, though +0.11 V without the gate's silicon overlayer (Caraveo-Frescas et al., Applied Physics Letters, 2012). Measured with La alone, in other stacks: −55 mV for each 10¹⁴/cm² (Suarez-Segovia et al., IEEE Electron Device Letters), and −0.35 V from a cap of unknown dose (Sato et al., VLSI Symposium 2008).", "limits": "There is no silicon channel, gate metal or fixed charge, and the layer was put at the interface by hand. The potentials have no explicit long-range electrostatics. PET-MAD's energies favour large dipoles more than r²SCAN's do, so it probably exaggerates differences between layers. The slab's free faces can set its gap. The melt's height is fixed by an assumed volume for each oxide, which the added thickness mostly repeats.", "note": "This is one small glass. Its step scatters from glass to glass by 0.6 to 1.2 V, depending on the layer, so only the mean of many is a prediction. A state's shares are of its weight inside VASP's PAW spheres, and another division would give other shares.", "zero_of_the_shifts": "The blank only adds HfO₂ to HfO₂, which should shift nothing, yet its vacuum step lies 0.41 ± 0.05 V from that of the stack with no layer, for an unknown cause. So the zero of these shifts is unsure by about that much, and those from the blank were mostly more negative than the measured ones.", "threshold_shift_of_all_cells_V": {"mean": -0.717, "standard_error": 0.077, "cells": 127, "mean_from_the_stack_with_no_layer": -0.307}, "r2SCAN": {"vacuum_step_hafnia_less_silica_eV": -0.724, "slab_gap_eV": 3.561, "highest_filled_state_shares": {"O": 0.94, "Si": 0.0, "Hf": 0.03, "Gd": 0.02, "La": 0.0}, "lowest_empty_state_shares": {"O": 0.16, "Si": 0.0, "Hf": 0.82, "Gd": 0.0, "La": 0.02}, "threshold_shift_V": -0.533, "largest_force_left_eV_per_angstrom": 0.256, "dopants": {"Gd": {"effective_coordination_number": 5.66, "oxygen_bond_angstrom": 2.312, "share_of_its_oxygens_on_Si": 0.39, "share_of_its_oxygens_on_Hf": 0.61}, "La": {"effective_coordination_number": 4.85, "oxygen_bond_angstrom": 2.391, "share_of_its_oxygens_on_Si": 0.31, "share_of_its_oxygens_on_Hf": 0.62}}, "Si_O_Si_bridges": 41, "oxygens_on_one_Si": 14, "O_O_bonds": 0}, "HSE06_on_that_structure": {"slab_gap_eV": 4.607}, "structure_from_the_learned_potentials": {"cell_angstrom": [10.5, 10.5, 31.0], "elements": "O Si Si O O Si Si O O Si O O Si O O O O O Si O O O O O O O O O Si O O Si O O O Si Si O O O Si O O O Si O O Si O O Si Si Si O Si O O O O Si O O Si Si Si O Si Si O O O O Hf Hf O Hf Hf O O O Hf Hf O O O O O O O O O O Hf O O O Hf Hf Hf O O O O O O Hf O Hf O O O O O O O O O Hf Hf Hf O O O Hf O O O Hf O O Hf Hf Hf O O Hf O O Hf O O Hf O Hf O Gd La O La La Gd O O Gd O O O Gd La O O O O O La Gd O O O O Gd La O O", "tags": "100010111110100100110000101010101110111100001000010111000110101000100110121112112212122212122221121221112221121211222221211111121211212222111122111111111111111111111111111111", "positions_angstrom": [[10.254, 0.023, 10.167], [2.773, 7.508, 6.25], [5.548, 6.995, 7.054], [3.584, 1.217, 7.995], [5.684, 0.61, 12.594], [3.217, 6.475, 8.76], [10.378, 4.676, 10.673], [3.128, 10.306, 12.774], [7.329, 3.002, 13.208], [4.578, 10.07, 12.041], [2.548, 1.601, 10.315], [2.497, 7.604, 7.849], [0.896, 7.372, 14.09], [8.548, 8.969, 6.092], [0.393, 4.509, 6.828], [1.711, 0.595, 15.026], [6.854, 7.806, 7.566], [10.115, 5.268, 9.191], [3.902, 1.134, 9.605], [1.472, 7.868, 12.592], [9.142, 8.653, 8.662], [6.147, 5.694, 6.292], [2.276, 0.732, 5.862], [8.913, 0.657, 7.629], [0.82, 3.391, 10.659], [10.33, 0.14, 5.485], [1.572, 1.953, 12.752], [8.212, 4.478, 7.536], [2.477, 0.972, 13.703], [4.796, 1.503, 5.712], [9.055, 4.264, 11.511], [2.027, 4.667, 6.782], [2.987, 6.807, 10.368], [4.301, 6.29, 17.002], [4.332, 10.232, 10.369], [0.05, 9.358, 9.082], [6.145, 3.311, 9.58], [2.148, 6.545, 14.737], [7.726, 0.19, 9.981], [2.847, 3.236, 16.085], [6.69, 4.342, 6.993], [7.545, 0.778, 5.368], [4.416, 7.71, 6.098], [2.776, 3.269, 6.372], [8.929, 0.152, 11.121], [5.593, 3.934, 8.135], [2.401, 5.958, 5.814], [9.656, 5.201, 7.644], [9.346, 6.672, 7.033], [8.575, 9.569, 12.219], [8.824, 0.057, 6.097], [2.098, 2.72, 11.4], [1.472, 7.262, 11.09], [0.869, 8.238, 9.962], [1.202, 10.078, 6.19], [2.55, 5.073, 8.27], [4.798, 6.534, 8.414], [0.663, 5.902, 11.359], [5.102, 2.153, 10.002], [6.364, 1.635, 6.126], [6.102, 4.393, 10.758], [6.475, 1.238, 7.708], [8.841, 3.078, 12.632], [3.366, 1.736, 6.479], [7.773, 1.135, 8.691], [0.888, 9.844, 7.78], [4.196, 2.486, 15.589], [8.456, 7.984, 7.358], [6.737, 3.186, 5.88], [3.26, 3.72, 11.814], [7.647, 2.644, 9.359], [1.851, 8.677, 5.596], [6.633, 9.543, 20.118], [4.66, 2.205, 25.206], [4.744, 10.345, 20.032], [10.197, 0.685, 19.76], [1.117, 6.792, 21.818], [2.909, 1.056, 25.63], [7.255, 6.233, 15.969], [9.857, 7.78, 21.448], [2.907, 10.122, 24.102], [6.412, 10.121, 24.101], [6.244, 8.719, 18.15], [4.66, 3.458, 23.624], [4.498, 5.915, 19.658], [6.412, 8.748, 25.571], [9.91, 8.747, 25.582], [8.171, 8.71, 23.619], [4.999, 8.536, 12.411], [2.908, 6.309, 25.631], [6.405, 5.44, 22.03], [4.66, 0.733, 23.815], [9.907, 4.867, 24.107], [8.159, 5.986, 23.811], [6.411, 1.056, 25.629], [6.43, 7.772, 21.012], [8.212, 6.561, 21.558], [4.659, 7.455, 25.203], [6.458, 2.604, 19.188], [1.152, 8.709, 23.619], [8.162, 3.46, 23.622], [2.899, 7.79, 21.429], [2.926, 5.303, 22.034], [0.898, 2.272, 19.498], [1.159, 0.736, 23.813], [2.906, 4.869, 24.109], [4.658, 5.983, 23.816], [2.834, 9.523, 20.295], [6.764, 0.199, 21.874], [6.411, 3.497, 25.577], [3.618, 8.343, 18.845], [8.162, 0.736, 23.81], [6.955, 4.133, 18.08], [8.614, 9.569, 19.571], [1.158, 3.458, 23.627], [2.905, 8.748, 25.57], [6.41, 6.308, 25.629], [8.162, 2.203, 25.204], [6.41, 4.87, 24.106], [8.068, 1.778, 21.912], [4.661, 8.708, 23.619], [1.186, 7.677, 17.79], [2.692, 0.235, 18.393], [10.096, 7.939, 19.173], [0.816, 9.453, 20.001], [0.289, 8.558, 15.009], [6.588, 0.737, 18.48], [8.161, 7.455, 25.202], [7.834, 1.282, 15.687], [9.905, 3.495, 25.58], [2.812, 6.477, 18.363], [8.775, 7.446, 15.512], [1.156, 7.456, 25.203], [8.586, 2.153, 19.916], [9.906, 6.304, 25.631], [9.91, 10.117, 24.104], [9.909, 1.052, 25.632], [1.157, 5.984, 23.815], [4.608, 6.432, 21.521], [2.914, 0.116, 21.984], [8.552, 6.358, 19.592], [4.558, 10.015, 17.772], [2.909, 3.498, 25.582], [1.159, 2.202, 25.209], [5.384, 3.481, 15.151], [5.177, 3.437, 12.809], [10.235, 4.329, 19.068], [10.197, 0.17, 17.74], [7.764, 3.603, 15.696], [0.928, 4.335, 15.215], [8.104, 10.165, 17.185], [10.095, 6.341, 14.226], [4.525, 1.421, 16.766], [6.301, 6.336, 18.07], [3.816, 1.884, 14.099], [9.846, 4.241, 16.797], [9.718, 3.357, 13.953], [1.428, 9.666, 16.632], [4.434, 7.215, 14.914], [9.062, 7.995, 17.365], [5.17, 5.716, 13.107], [9.851, 5.253, 21.992], [0.95, 6.383, 19.902], [3.77, 9.129, 16.182], [5.566, 6.664, 11.28], [2.722, 2.528, 18.194], [4.46, 2.716, 19.438], [1.913, 4.648, 18.17], [7.709, 9.042, 15.132], [9.733, 0.671, 21.797], [7.522, 0.303, 13.744], [4.226, 1.986, 21.632], [9.019, 1.557, 11.995], [6.421, 2.75, 21.199]]}, "structure_after_r2SCAN": {"cell_angstrom": [10.5, 10.5, 31.0], "elements": "O Si Si O O Si Si O O Si O O Si O O O O O Si O O O O O O O O O Si O O Si O O O Si Si O O O Si O O O Si O O Si O O Si Si Si O Si O O O O Si O O Si Si Si O Si Si O O O O Hf Hf O Hf Hf O O O Hf Hf O O O O O O O O O O Hf O O O Hf Hf Hf O O O O O O Hf O Hf O O O O O O O O O Hf Hf Hf O O O Hf O O O Hf O O Hf Hf Hf O O Hf O O Hf O O Hf O Hf O Gd La O La La Gd O O Gd O O O Gd La O O O O O La Gd O O O O Gd La O O", "tags": "100010111110100100110000101010101110111100001000010111000110101000100110121112112212122212122221121221112221121211222221211111121211212222111122111111111111111111111111111111", "positions_angstrom": [[10.288, 0.047, 10.139], [2.773, 7.508, 6.25], [5.548, 6.995, 7.054], [3.584, 1.217, 7.995], [5.647, 0.644, 12.49], [3.217, 6.475, 8.76], [10.399, 4.69, 10.656], [3.098, 10.334, 12.688], [7.34, 3.015, 13.117], [4.548, 10.092, 11.968], [2.562, 1.619, 10.274], [2.497, 7.604, 7.849], [0.827, 7.48, 14.006], [8.548, 8.969, 6.092], [0.393, 4.509, 6.828], [1.684, 0.674, 14.922], [6.854, 7.806, 7.566], [10.115, 5.268, 9.191], [3.918, 1.148, 9.587], [1.425, 7.949, 12.52], [9.142, 8.653, 8.662], [6.147, 5.694, 6.292], [2.276, 0.732, 5.862], [8.913, 0.657, 7.629], [0.797, 3.383, 10.552], [10.33, 0.14, 5.485], [1.561, 1.997, 12.65], [8.212, 4.478, 7.536], [2.459, 1.026, 13.601], [4.796, 1.503, 5.712], [9.068, 4.301, 11.475], [2.027, 4.667, 6.782], [2.986, 6.834, 10.348], [4.228, 6.375, 16.838], [4.334, 10.228, 10.298], [0.05, 9.358, 9.082], [6.163, 3.322, 9.566], [2.085, 6.678, 14.676], [7.75, 0.189, 9.976], [2.828, 3.329, 15.883], [6.69, 4.342, 6.993], [7.545, 0.778, 5.368], [4.416, 7.71, 6.098], [2.776, 3.269, 6.372], [8.978, 0.181, 11.101], [5.593, 3.934, 8.135], [2.401, 5.958, 5.814], [9.656, 5.201, 7.644], [9.346, 6.672, 7.033], [8.619, 9.595, 12.188], [8.824, 0.057, 6.097], [2.085, 2.764, 11.311], [1.483, 7.275, 11.058], [0.852, 8.21, 9.916], [1.202, 10.078, 6.19], [2.55, 5.073, 8.27], [4.798, 6.534, 8.414], [0.71, 5.895, 11.341], [5.115, 2.173, 10.001], [6.364, 1.635, 6.126], [6.153, 4.447, 10.696], [6.475, 1.238, 7.708], [8.867, 3.116, 12.588], [3.366, 1.736, 6.479], [7.773, 1.135, 8.691], [0.888, 9.844, 7.78], [4.181, 2.561, 15.436], [8.456, 7.984, 7.358], [6.737, 3.186, 5.88], [3.231, 3.803, 11.664], [7.658, 2.646, 9.34], [1.851, 8.677, 5.596], [6.576, 9.604, 19.934], [4.603, 2.275, 24.96], [4.685, 10.345, 19.862], [10.143, 0.749, 19.594], [1.091, 6.889, 21.612], [2.852, 1.127, 25.384], [7.166, 6.342, 15.788], [9.807, 7.836, 21.265], [2.85, 10.192, 23.857], [6.355, 10.191, 23.855], [6.173, 8.818, 17.988], [4.602, 3.528, 23.378], [4.388, 6.016, 19.47], [6.355, 8.818, 25.325], [9.853, 8.817, 25.336], [8.113, 8.78, 23.374], [4.98, 8.564, 12.324], [2.85, 6.379, 25.386], [6.354, 5.515, 21.81], [4.603, 0.803, 23.569], [9.85, 4.937, 23.861], [8.102, 6.056, 23.566], [6.353, 1.126, 25.383], [6.377, 7.809, 20.766], [8.169, 6.63, 21.363], [4.602, 7.526, 24.957], [6.412, 2.677, 19.028], [1.094, 8.78, 23.374], [8.105, 3.53, 23.376], [2.868, 7.865, 21.217], [2.873, 5.381, 21.818], [0.844, 2.329, 19.36], [1.101, 0.807, 23.568], [2.849, 4.939, 23.864], [4.601, 6.053, 23.57], [2.771, 9.586, 20.084], [6.71, 0.245, 21.667], [6.354, 3.568, 25.331], [3.491, 8.425, 18.594], [8.104, 0.806, 23.565], [6.898, 4.208, 17.937], [8.564, 9.634, 19.405], [1.101, 3.528, 23.381], [2.848, 8.819, 25.325], [6.352, 6.378, 25.384], [8.104, 2.273, 24.959], [6.352, 4.94, 23.86], [8.01, 1.827, 21.71], [4.603, 8.778, 23.374], [1.075, 7.683, 17.589], [2.669, 0.33, 18.252], [10.03, 7.99, 18.984], [0.764, 9.507, 19.767], [0.184, 8.678, 14.883], [6.516, 0.809, 18.373], [8.104, 7.526, 24.956], [7.788, 1.415, 15.597], [9.848, 3.566, 25.335], [2.731, 6.55, 18.173], [8.691, 7.546, 15.357], [1.099, 7.527, 24.958], [8.53, 2.209, 19.733], [9.849, 6.374, 25.386], [9.852, 10.188, 23.859], [9.852, 1.122, 25.386], [1.1, 6.054, 23.57], [4.552, 6.51, 21.325], [2.847, 0.176, 21.765], [8.524, 6.429, 19.412], [4.524, 10.117, 17.61], [2.852, 3.568, 25.336], [1.101, 2.273, 24.963], [5.366, 3.564, 15.021], [5.162, 3.518, 12.7], [10.16, 4.404, 18.978], [10.145, 0.288, 17.586], [7.734, 3.715, 15.598], [0.89, 4.493, 15.232], [8.035, 10.256, 17.044], [10.029, 6.439, 14.12], [4.503, 1.512, 16.626], [6.246, 6.44, 17.943], [3.815, 1.92, 13.969], [9.731, 4.379, 16.729], [9.742, 3.418, 13.898], [1.398, 9.74, 16.528], [4.436, 7.326, 14.779], [8.978, 8.063, 17.204], [5.234, 5.794, 13.001], [9.782, 5.308, 21.762], [0.931, 6.465, 19.717], [3.791, 9.254, 15.999], [5.704, 6.731, 11.196], [2.65, 2.62, 18.003], [4.42, 2.8, 19.253], [1.792, 4.746, 17.912], [7.616, 9.126, 14.99], [9.674, 0.712, 21.613], [7.489, 0.427, 13.647], [4.133, 2.055, 21.418], [9.061, 1.606, 11.93], [6.367, 2.79, 21.026]]}, "run_times": ["melt and quench of 2 cells with the learned potential PET-MAD, 64 runs (174 atoms): 2,532 to 4,941 s each on 4 vCPUs (AMD EPYC, Intel Xeon).", "r²SCAN relaxation in VASP, 127 runs (174 atoms): 2,236 to 8,205 s each on 16 vCPUs (AMD EPYC, Intel Xeon).", "HSE06 single point in VASP, 4 runs (174 atoms): 1,864 to 2,504 s each on 16 vCPUs (AMD EPYC, Intel Xeon)."]}